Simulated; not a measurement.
{"formula": "NaLuFeO3", "space_group": "Cmcm", "property": "magnetic ground state among collinear orders", "method": {"name": "r²SCAN+U (U = 2.5 eV on Fe)", "program": "dft", "known_error": "On oxides and halides with a U in our tests, it told rightly whether a magnet has a net moment or is an antiferromagnet in 158 of 184, missed measured ordered moments by 0.3 μB on average, and gave an order to 10 of 11 that really have none. Its competing phases and elements may have used any of our builds. Put on one zero, their energies agreed within 0.13 meV per atom in nine of ten, but about one magnetic run in fifty ended in another state."}, "notes": ["The moments are spins alone, and a site's is that within a sphere whose radius is about 0.4 of its atom's shortest bond.", "A label such as O2 counts that element's sites, in the structure's order.", "In our tests on oxides, the gap in r²SCAN with a U missed measured ones by 0.5 eV on average, and was about as often too wide as too narrow."], "caution": "Some of these results are doubtful; see the notes after them.", "values": {"magnetic_order": "antiferromagnetic", "kind_of_order_is_decided_in_this_method": true, "net_moment_μB_per_formula_unit": 0.0, "site_moments_μB": {"Fe": [3.07, -3.07], "O2": [0.06, -0.06]}, "list_of_orders": [{"order": "the ground state's order (spins opposed in all of the Fe–Fe pairs at 3.45 Å and none at 5.03 Å)", "energy_meV_per_magnetic_atom": -16.3}, {"order": "spins opposed in all of the Fe–Fe pairs at 3.45 Å and half at 5.03 Å", "energy_meV_per_magnetic_atom": -15.5}, {"order": "spins opposed in all of the Fe–Fe pairs at 3.45 Å and all at 5.03 Å", "energy_meV_per_magnetic_atom": -14.7}, {"order": "spins opposed in half of the Fe–Fe pairs at 3.45 Å and none at 5.03 Å", "energy_meV_per_magnetic_atom": -9.4}, {"order": "parallel spins", "energy_meV_per_magnetic_atom": 0}]}, "structure": {"cell": {"a": 3.441, "b": 12.502, "c": 8.693}, "sites": [["Na", "4c", 0, 0.346, 0.25], ["Lu", "4a", 0, 0, 0], ["Fe", "4c", 0, 0.6019, 0.25], ["O", "4c", 0, 0.9821, 0.25], ["O", "8f", 0, 0.388, 0.5352]], "relaxed_in": "r²SCAN+U (U = 2.5 eV on Fe)", "starting_structure": "a calculated one from the Open Quantum Materials Database"}, "ground_state": {"method": "r²SCAN+U", "program": "dft", "energy_above_hull_meV_per_atom": 236}, "notes_on_the_results": {"notes": ["By their coarse meshes of k-points, the list's energies can be several meV off.", "The lowest calculated mixture of competing phases rests on the fitted energy of Fe, with which that metal's compounds are usually off by 0.1 eV for each of its atoms, and seldom by over 0.3. Alloys and other metal-rich compounds of Fe are left out in r²SCAN+U, and one of them might lower the mixture.", "Spins are opposed in all of the Fe–Fe pairs at 3.44 Å.", "This is the lowest state found from 17 collinear starts. The list's distances and energies, per Fe, are from rougher runs with fewer k-points, on the structure relaxed from parallel spins. With the two compared states relaxed and with the full k-points, this state lies 17.1 meV per Fe below parallel spins. The list leaves out further states, from −8.1 up.", "The electrons with a U may settle in several states, and this is the lowest that a search found in this cell."]}}